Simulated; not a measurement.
{"formula": "PbRhPuO6", "space_group": "P-31c", "property": "effective masses", "method": {"name": "r²SCAN without spin–orbit coupling or phonons, as the bare bands' conductivity masses, averaged over each edge's carriers at 300 K", "program": "The DFT code and BoltzTraP2 26.3.1"}, "notes": ["A carrier's mass is the harmonic mean over directions.", "The distance to the next band is the least at one k-point, among the states within 0.1 eV of the edge.", "The moments are held in their order, which a real crystal may have lost at 300 K. Another order, even of nearly the same energy, can halve or double a heavy mass.", "Values are capped at 50 mₑ. A heavier mass is only rough, and the interpolation's noise can make it far too light.", "In reality an actinide's 5f bands are much changed by spin–orbit coupling and by correlation, which are left out, so the figures for any edge that is made of them are only a rough guide.", "The remaining notes are on the crystal's structure and ground state.", "A partly filled 5f shell has several states in r²SCAN, and a calculation can end in one that is up to 0.1 eV per atom above the lowest, with another gap and another ranking of the magnetic orders.", "r²SCAN puts the filled 5f levels of plutonium too high and the empty ones too low, so the real gap may be much wider than r²SCAN's, as it was by 1.5 to 2 eV in our tests of three dioxides.", "With spin–orbit coupling a gap in r²SCAN is usually too narrow, so it needn't be nearer the real one than the gap without.", "r²SCAN can choose the wrong magnetic order, or give one to a crystal that really has none."], "caution": "Some of these results are doubtful; see the notes after them.", "structure": {"cell": {"a": 5.231, "c": 11.13}, "sites": [["Pb", "2b", 0, 0, 0], ["Rh", "2c", "1/3", "2/3", 0.25], ["Pu", "2d", "2/3", "1/3", 0.25], ["O", "12i", 0.0022, 0.3602, 0.1484]], "relaxed_in": "r²SCAN", "starting_structure": "a calculated one from the Alexandria database"}, "values": {"electron_mass_mₑ": 7.1, "electron_masses_by_direction_mₑ": {"in the ab plane": 4.8, "along c": "over 50"}, "electron_density_of_states_mass_mₑ": 12, "effective_density_of_conduction_states_at_300_K_per_cm3": 1.1e+21, "conduction_bottom_at": "L", "distance_to_the_next_conduction_band_of_its_spin_eV": 0.03, "hole_mass_mₑ": 5.5, "hole_masses_by_direction_mₑ": {"in the ab plane": 5.7, "along c": 5.1}, "hole_density_of_states_mass_mₑ": 8.0, "effective_density_of_valence_states_at_300_K_per_cm3": 5.7e+20, "valence_top_at": "Γ", "distance_to_the_next_valence_band_of_its_spin_eV": 0.04}, "ground_state": {"method": "r²SCAN", "program": "dft", "energy_above_hull_meV_per_atom": 132, "magnetic_order": "antiferromagnetic"}, "notes_on_the_results": {"notes": ["Electrons, whose edge lies at L: 4.75 mₑ in the ab plane and 4200 along c, with a harmonic mean of 7.12. Their density-of-states mass, with all bands and valleys, is 12.5 mₑ. At the edge's own wavevector, the next band of its spin lies 0.22 eV higher. Among the states within 0.1 eV of the edge, that vertical distance falls to about 0.03 eV.", "HSE06 puts the valence top at A, so the holes' masses may differ from these.", "The gap of these bands, 0.77 eV, is well under HSE06's, 1.59, so their edges may be other states than the real ones, or have other shapes.", "The remaining notes are on the crystal's structure and ground state.", "The ground state's moments on plutonium are the spins alone, without the orbital moments that spin–orbit coupling brings. The real moments on plutonium, and their order, may be quite different, or they may vanish."], "on_the_method": {"known_error": "We have no test on magnets or on bands as narrow as its electrons' and holes', whose masses depend strongly on the functional, and whose real carriers often hop as small polarons."}}, "run_times": {"this_property": ["r²SCAN single point with band energies, 6 runs (18 atoms, 196 k-points, spin-polarised): from 66 s (bands at 14 k-points) to 5.0 min (bands at 320 k-points) on 16 vCPUs (Intel Xeon), summing to 17 min.", "BoltzTraP2, band interpolation and Boltzmann transport (18 atoms, 22 bands, 222 irreducible k-points): 9 s on 4 vCPUs (Intel Xeon).", "Together these used 4.4 vCPU-hours."]}}